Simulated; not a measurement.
{"formula": "Y3IrSn", "space_group": "Cmcm", "property": "Bader charges", "method": {"name": "r²SCAN, with Bader's analysis of the density", "program": "our DFT code", "known_error": "In our tests on over 100 crystals, our DFT code's and VASP's mean charges of an element differed by 0.01 e in the median, and by about 0.3 e at most, in perchlorates, where our DFT code's match a calculation with all the electrons."}, "notes": ["A Bader charge is not an oxidation state: in a salt it's usually smaller, and in an alloy it also counts how the atoms share the space.", "Our own script averages the atoms' charges, and gives any maximum of the density on a bond between two like atoms of a non-metal or metalloid to those atoms.", "Electrons between the atoms, as in an electride, count as an atom's unless the density has a maximum there.", "The values leave out spin–orbit coupling."], "values": {"mean_charges_e": {"Y": 1.56, "Ir": -2.68, "Sn": -1.99}, "mean_basin_volumes_Å3": {"Y": 18.1, "Ir": 38.8, "Sn": 42.4}}, "structure": {"cell": {"a": 4.436, "b": 11.89, "c": 10.276}, "sites": [["Y", "4c", 0, 0.078, 0.25], ["Y", "8f", 0, 0.3593, 0.0512], ["Ir", "4a", 0, 0, 0], ["Sn", "4c", 0, 0.7683, 0.25]], "relaxed_in": "r²SCAN", "starting_structure": "a calculated one from the Alexandria database"}, "ground_state": {"method": "r²SCAN", "program": "our DFT code", "energy_above_hull_meV_per_atom": 101, "magnetic_order": "none"}, "run_times": {"this_property": ["Our DFT code, r²SCAN single point with Bader charges (10 atoms, 384 k-points): 30 s on 4 vCPUs (Intel Xeon)."]}}